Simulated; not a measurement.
{"formula": "SrPtSeO6", "space_group": "P312", "property": "effective masses", "method": {"name": "r²SCAN without spin–orbit coupling or phonons, as the bare bands' conductivity masses, averaged over each edge's carriers at 300 K", "program": "The DFT code and BoltzTraP2 26.3.1"}, "notes": ["A carrier's mass is the harmonic mean over directions.", "The distance to the next band is the least at one k-point, among the states within 0.1 eV of the edge.", "Spin–orbit coupling on its heavy atoms can change the masses markedly.", "Coordinates of k are in the reciprocal axes of the conventional cell.", "The remaining notes are on the crystal's structure and ground state.", "In our tests on compounds of Rh, Ir, Pd, Pt or Au with oxygen or a halogen, the gap in r²SCAN was typically 30 to 50% narrower than HSE06's, which may itself be too wide.", "With spin–orbit coupling a gap in r²SCAN is usually too narrow, so it needn't be nearer the real one than the gap without."], "caution": "Some of these results are doubtful; see the notes after them.", "structure": {"cell": {"a": 5.064, "c": 5.388}, "sites": [["Sr", "1a", 0, 0, 0], ["Pt", "1d", "1/3", "2/3", 0.5], ["Se", "1f", "2/3", "1/3", 0.5], ["O", "6l", 0.3828, 0.0269, 0.6921]], "relaxed_in": "r²SCAN", "starting_structure": "a calculated one from the Alexandria database"}, "values": {"electron_mass_mₑ": 2.1, "electron_masses_by_direction_mₑ": {"in the ab plane": 1.5, "along c": 9.7}, "electron_density_of_states_mass_mₑ": 3.6, "effective_density_of_conduction_states_at_300_K_per_cm3": 1.7e+20, "conduction_bottom_at": "near k = (0.33, 0.33, 0.14)", "distance_to_the_next_conduction_band_eV": 0.57, "hole_mass_mₑ": 7.4, "hole_masses_by_direction_mₑ": {"in the ab plane": 9.6, "along c": 5.1}, "hole_density_of_states_mass_mₑ": 12, "effective_density_of_valence_states_at_300_K_per_cm3": 1e+21, "valence_top_at": "M", "distance_to_the_next_valence_band_eV": 0.14}, "ground_state": {"method": "r²SCAN", "program": "dft", "energy_above_hull_meV_per_atom": 94, "magnetic_order": "none"}, "notes_on_the_results": {"on_the_method": {"known_error": "We have no test on bands as narrow as its holes', whose masses depend strongly on the functional, and whose real carriers often hop as small polarons."}}, "run_times": {"this_property": ["r²SCAN single point with band energies, 3 runs (9 atoms, 81 k-points): from 6 s (bands at 7 k-points) to 13 s (bands at 65 k-points) on 4 vCPUs (AMD EPYC), summing to 27 s.", "r²SCAN single point with band energies, 3 runs (9 atoms, 81 k-points): from 12 s to 17 s (both of those: bands at 320 k-points) on 16 vCPUs (AMD EPYC), summing to 44 s.", "BoltzTraP2, band interpolation and Boltzmann transport (9 atoms, 4 bands, 275 irreducible k-points): 6 s on 4 vCPUs (AMD EPYC).", "Together these used 14 vCPU-minutes."]}}